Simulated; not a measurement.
{"formula": "CeAl2", "space_group": "Fd-3m", "property": "relaxed structure and ground state", "method": {"name": "revPBE", "program": "dft", "in_general": "The crystal is relaxed with density functional theory in a plane-wave PAW code, using revPBE, a GGA functional, with spin. DFT starts from a learned potential's guess (PET-MAD or PET-OMat) where that lies near the starting structure, and from the starting structure too where the guess goes far. A few collinear magnetic orders are tried wherever a moment survives, and the relaxation keeps the starting symmetry unless such an order lowers it. All this is at 0 K, for perfectly ordered crystals, without zero-point energy, spin–orbit coupling, a Hubbard U or long-range dispersion forces."}, "notes": ["Ce's 4f electrons are in the valence. Functionals often place such levels poorly, and we haven't tested revPBE on them."], "values": {"volume_Å3_per_atom": 21.4, "density_g_per_cm3": 5.02, "formation_energy_eV_per_atom": -0.469, "band_gap_eV": 0.0, "magnetic_order": "ferromagnetic", "net_spin_moment_μB_per_formula_unit": 0.95, "largest_atomic_spin_moment_μB": 0.78}, "structure": {"origin_choice": 2, "cell": {"a": 8.009}, "sites": [["Ce", "8a", 0.125, 0.125, 0.125], ["Al", "16d", 0.5, 0.5, 0.5]], "relaxed_in": "revPBE", "starting_structure": "a measured one from the Crystallography Open Database", "before_relaxation": {"space_group": "Fd-3m", "origin_choice": 2, "cell": {"a": 8.05}, "sites": [["Ce", "8a", 0.125, 0.125, 0.125], ["Al", "16d", 0.5, 0.5, 0.5]]}}, "measured": ["Measured at an unlisted temperature: a = 8.050 Å (Lees and Coles, Journal of Magnetism and Magnetic Materials 116, 386, 1992; COD 1540243). The relaxed volume is 1.5% smaller."], "notes_on_the_results": {"notes": ["Relaxed CeAl₂: space group Fd-3m, 6 atoms in the primitive cell, 21.40 Å³ per atom, 5.02 g/cm³", "Neighbours: Ce has 12 Al at 3.32 Å and 4 Ce at 3.47 Å. Al has 6 Al at 2.83 Å and 6 Ce at 3.32 Å [icosahedron].", "Formation energy: −0.469 eV per atom, from fcc Ce (space group Fm-3m) and fcc Al (space group Fm-3m).", "Magnetism: ferromagnetic, with a net moment of 0.95 μB per formula unit (μ₀M = 0.173 T). The moments within atomic spheres, whose radii are about 0.4 of each atom's shortest bond and so grow with it, are Ce 0.78 μB.", "This is the lowest state found from seven collinear starts. On the structure relaxed from parallel spins, rougher runs with fewer k-points give the states these energies in meV per Ce, by the share of Ce–Ce pairs that are opposed: parallel, 0; 1/4 at 3.47 Å and 3/4 at 6.64 Å, +14.6; 1/4 at 3.47 Å and 7/12 at 6.64 Å, +15.0; half at 3.47 Å and half at 6.64 Å (0.6 μB on Ce), +17.4. With the full k-points, and relaxed only where that promised a gain, the best other state lies 14.5 meV per Ce higher. The list leaves out further states, from +22 up.", "Band gap (revPBE): none, so it is a metal. The density of states at the Fermi level, averaged over about 0.1 eV, is 2.17 per eV per atom. Its spin polarisation is 64%, in favour of the majority spin."]}, "run_times": {"this_calculation": ["revPBE single point, 12 runs: from 3 s (6 atoms, 7×7×7 k-mesh, light settings) to 66 s (12 atoms, 216 k-points, spin-polarised, light settings) on 4 vCPUs (Intel Xeon), summing to 6.3 min.", "revPBE single point, 2 runs (spin-polarised): 33 s (24 atoms, 108 k-points, light settings) and 46 s (12 atoms, 432 k-points) on 16 vCPUs (Intel Xeon).", "revPBE relaxation (6 atoms, 7×7×7 k-mesh, spin-polarised, 5 steps): 45 s on 4 vCPUs (Intel Xeon).", "revPBE single point with band energies (6 atoms, 864 k-points, bands at 72 k-points, spin-polarised): 39 s on 4 vCPUs (Intel Xeon).", "Together these used 52 vCPU-minutes."]}}